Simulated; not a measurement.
{"title": "On MgCl₂(10-14), one Mg atom takes 1 TMEDA", "sort": "ligand addition", "process": "A model of a step in thermal atomic layer etching. Materials and reagents are varied systematically, so this pair needn't be a known or workable etch.", "surface": "MgCl₂(10-14). The reacting atom is one of the top Mg atoms, chosen for its low coordination. It starts with 5 Cl as neighbours, of which no Cl is terminal.", "notation": "Each energy is that of its equation's right side less the left, so it's negative where energy is released. What isn't in square brackets is a gas. TMEDA is tetramethylethylenediamine.", "series": [{"series": "On chlorides, heavier halides and chlorinated surfaces, a metal atom takes 1 TMEDA", "what_changes": "the surface", "here": "MgCl₂(10-14)"}, {"series": "On the (10-14) face of a dichloride of the CdCl₂ type, a metal atom takes 1 TMEDA", "what_changes": "the compound", "here": "MgCl₂"}, {"series": "On MgCl₂(10-14), one Mg atom takes 1 of a neutral base", "what_changes": "the ligand", "here": "TMEDA"}], "method": {"slab": "The slab was cut from the crystal, at r²SCAN+rVV10's lattice, as a stoichiometric and nonpolar one whose ending the learned potential PET-MAD chose. Both its sides were relaxed in r²SCAN+rVV10 before its lowest atoms were held. For this record DFT relaxed all but the 18 held atoms of the slab's 72 (Mg₂₄Cl₄₈), in a periodic cell of 13.03 by 13.03 Å at 113° (1.56 nm²) that is 27.5 Å high.", "dft": "Plane-wave PAW DFT in our DFT code, with a cutoff of 570 eV (around which the plane waves fade out), the Γ point alone, Gaussian smearing of 0.02 eV and a dipole correction. Each gas is one molecule in a box, at the same cutoff. Structures were converged on r²SCAN+rVV10's own forces, to 0.03 eV/Å unless a doubt says otherwise, by our optimiser, in which a learned potential only chooses the next point. Each energy is then a single point with a search for lower electronic states, magnetic ones included. The values in HSE06-D3(BJ), rev-vdW-DF2, RPBE and ωB97M-V are such single points on r²SCAN+rVV10's structures, and not those methods' own minima or saddles. RPBE has no dispersion term, so can put a state that dispersion binds, as it does a large adsorbed molecule, far too high.", "search": "Each changed surface was searched with the potential PET-MAD-S 1.6, learned from r²SCAN without spin, with D3(BJ) added, in 144 to 480 relaxations from random starts, short hot dynamics, ligands placed anew and hops of anions. Only forms in which every ligand is whole and bonded to the reacting atom, and no other metal atom has moved by over 1.6 Å, were counted. Those counts include a deeper search, from new starts and with more moves of anions, for the surface without its Mg atom and 2 Cl. The vacancy was also searched without the limit on moves, which gained 0.1 eV at most. Molecules' shapes and spins were searched with the learned potential OrbMol-v2. DFT relaxed the lowest one or few of each, and its own lowest is given. A lower form may exist.", "crystal": "The bulk crystal is MgCl₂ in the space group R-3m, relaxed in r²SCAN+rVV10, with a 7×7×7 mesh of k-points."}, "known_errors": ["This sort of step hasn't been checked against measurements on surfaces.", "A search with twice the effort and another seed led DFT to a form of one of the changed surfaces over 0.1 eV lower in 11 of 46 repeated cases (by up to 1.33 eV). Those repeats were made without any deeper search. On halides, slabs with 1.5 to 2.1 times the atoms changed 12 cases' energies by 0.076 eV on average (2.1% of their mean size), and by at most 0.22. VASP, on the same structures and where it found the same total moments, changed 26 cases' energies by 0.035 eV on average (1.3% of their mean size), and by at most 0.18. A finer k-mesh changed 24 cases' energies by 0.007 eV on average (0.2% of their mean size), and by at most 0.08.", "With two or more ligands on the atom, one search alone can miss a far lower form. ", "Molecules and crystals passed our check of the changes between like cases, against measured or tabulated enthalpies, which include the vibrations that these energies lack. r²SCAN+rVV10's mean errors, with their shares of the enthalpies' mean size, were 0.17 eV (5%) for 19 sublimations of halides, 0.10 eV (9%) for 13 gaseous dimers and adducts, 0.31 eV (33%) for 9 gas reactions that each exchange two to four F for Cl (half of it from InF₃ alone) and 0.33 eV (35%) for 4 reactions that form gaseous acetylacetonates. In the first two groups its values mostly lie above the enthalpies. On r²SCAN+rVV10's structures the four shares were 4, 8, 50 and 52% in HSE06-D3(BJ); 11, 10, 39 and 46% in rev-vdW-DF2; 43, 42, 41 and 53% in RPBE; 4, 5, 35 and 24% in ωB97M-V.", "Energies are electronic ones, extrapolated to no smearing, with no zero-point, thermal or entropy terms and no spin–orbit coupling. They hold for this slab and coverage, and the slab's size wasn't varied for this case.", "These are differences between minima. No barrier was calculated, nor any decomposition of the ligands, and each gas is the one written molecule, though some would condense or form larger ones."], "values": [{"quantity": "energy to take up the last ligand", "definition": "[the starting surface] + TMEDA → [the surface with 1 TMEDA on its Mg atom]", "eV": {"r²SCAN+rVV10": -1.63, "HSE06-D3(BJ)": -1.62, "rev-vdW-DF2": -1.46, "RPBE": -0.21, "ωB97M-V": -1.79}, "agreement": "The 4 methods with dispersion agree on the sign, and span 0.33 eV, or 20% of r²SCAN+rVV10's value. RPBE, without dispersion, has the same sign as r²SCAN+rVV10."}, {"quantity": "energy for the atom to leave with its ligands", "definition": "[the surface with 1 TMEDA on its Mg atom] → [the surface without its Mg atom and 2 Cl] + MgCl₂(TMEDA)", "eV": {"r²SCAN+rVV10": 2.61, "HSE06-D3(BJ)": 2.73, "rev-vdW-DF2": 2.35, "RPBE": 0.53, "ωB97M-V": 2.79}, "agreement": "The 4 methods with dispersion agree on the sign, and span 0.44 eV, or 17% of r²SCAN+rVV10's value. RPBE, without dispersion, has the same sign as r²SCAN+rVV10."}, {"quantity": "energy for the atom to leave as its plain halide", "definition": "[the starting surface] → [the surface without its Mg atom and 2 Cl] + MgCl₂", "eV": {"r²SCAN+rVV10": 3.39, "HSE06-D3(BJ)": 3.48, "rev-vdW-DF2": 3.07, "RPBE": 1.98, "ωB97M-V": 3.39}, "agreement": "The 4 methods with dispersion agree on the sign, and span 0.41 eV, or 12% of r²SCAN+rVV10's value. RPBE, without dispersion, has the same sign as r²SCAN+rVV10."}, {"quantity": "energy of the whole removal from this site", "definition": "[the starting surface] + TMEDA → [the surface without its Mg atom and 2 Cl] + MgCl₂(TMEDA)", "eV": {"r²SCAN+rVV10": 0.98, "HSE06-D3(BJ)": 1.11, "rev-vdW-DF2": 0.89, "RPBE": 0.32, "ωB97M-V": 0.99}, "agreement": "The 4 methods with dispersion agree on the sign, and span 0.22 eV, or 22% of r²SCAN+rVV10's value. RPBE, without dispersion, has the same sign as r²SCAN+rVV10."}, {"quantity": "energy of the whole removal from the bulk crystal", "definition": "[one Mg atom's share of the bulk crystal] + TMEDA → MgCl₂(TMEDA)", "eV": {"r²SCAN+rVV10": 0.3, "HSE06-D3(BJ)": 0.41, "rev-vdW-DF2": 0.24, "RPBE": -0.14, "ωB97M-V": 0.3}, "agreement": "The 4 methods with dispersion agree on the sign, and span 0.17 eV, or 57% of r²SCAN+rVV10's value. RPBE, without dispersion, has the opposite sign to r²SCAN+rVV10."}], "states": {"about": "All of these are r²SCAN+rVV10's, unless a key names another method. An atom's number is its place in the cell, and a bonded neighbour is any atom within about 1.3 times the sum of the covalent radii. A slab's gap and edges are those of the whole thin slab at its k-points, surface states and underside included, so they aren't the material's own. Where a molecule has no bound empty level, its LUMO is a state of its box. The dipole is the whole cell's, and is positive where its positive end is on top. Numbers differ from state to state. Positions are those of the reacting atom, its ligands and their bonded neighbours, or of the atoms around a vacancy, with the vacuum along +z.", "each": [{"state": "the starting surface", "formula": "Mg₂₄Cl₄₈", "bonded_neighbours_Å": {"Mg24": "Cl66 2.39, Cl61 2.39, Cl48 2.44, Cl58 2.56, Cl59 2.56"}, "bonds_that_tie_it_to_the_surface_Å": {"Mg24": [2.39, 2.39, 2.44, 2.56, 2.56]}, "bader_charges_e": {"Mg24": 1.74}, "gap_eV": {"r²SCAN+rVV10": 6.11, "HSE06-D3(BJ)": 6.69}, "band_edges_from_the_vacuum_eV": {"r²SCAN+rVV10": {"highest_filled": -7.84, "lowest_empty": -1.73}, "HSE06-D3(BJ)": {"highest_filled": -8.43, "lowest_empty": -1.74}}, "dipole_e_Å": 0.01, "positions_Å": "Mg24 9.83 1.74 13.87; Cl48 9.98 1.96 11.45; Cl58 9.31 4.24 13.98; Cl59 12.34 2.24 13.98; Cl61 10.53 -0.49 14.39; Cl66 7.51 1.51 14.39"}, {"state": "the surface with 1 TMEDA on its Mg atom", "formula": "Mg₂₄C₆H₁₆N₂Cl₄₈", "other_starts_relaxed_by_dft_lie_higher_by_eV": [0.04, 0.39, 0.58], "bonded_neighbours_Å": {"Mg24": "N73 2.30, Cl66 2.43, Cl61 2.46, Cl59 2.58, Cl58 2.58, Cl48 2.61"}, "bonds_that_tie_it_to_the_surface_Å": {"Mg24": [2.43, 2.46, 2.58, 2.58, 2.61]}, "ligands'_bonds_to_metal_atoms_Å": ["TMEDA: N73–Mg24 2.30, N78–Mg23 2.31"], "rise_from_its_starting_place_Å": 0.4, "bader_charges_e": {"Mg24": 1.74, "N73": -1.09, "N78": -1.09, "sum over the ligands": 0.0}, "gap_eV": {"r²SCAN+rVV10": 5.93, "HSE06-D3(BJ)": 6.53}, "band_edges_from_the_vacuum_eV": {"r²SCAN+rVV10": {"highest_filled": -6.48, "lowest_empty": -0.55}, "HSE06-D3(BJ)": {"highest_filled": -7.12, "lowest_empty": -0.6}}, "dipole_e_Å": 1.11, "positions_Å": "Mg23 6.86 3.83 14.28; Mg24 9.98 1.93 14.27; Cl48 10.01 1.99 11.66; Cl58 9.36 4.42 14.01; Cl59 12.52 2.22 13.97; Cl61 10.56 -0.47 14.27; Cl66 7.59 1.52 14.33; N73 10.31 2.39 16.50; C74 11.22 3.52 16.78; C75 10.93 1.18 17.09; C76 9.02 2.56 17.24; C77 8.35 3.94 17.15; N78 6.97 3.99 16.58; C79 6.12 2.95 17.20; C80 6.42 5.30 16.98; H81 10.92 4.41 16.24; H82 12.22 3.26 16.44; H83 11.25 3.73 17.85; H84 10.28 0.32 16.96; H85 11.13 1.34 18.15; H86 11.87 0.98 16.58; H87 8.35 1.78 16.89; H88 9.23 2.36 18.30; H89 8.27 4.33 18.18; H90 8.95 4.65 16.59; H91 5.08 3.16 16.94; H92 6.23 2.97 18.29; H93 6.37 1.97 16.81; H94 5.42 5.41 16.57; H95 7.05 6.10 16.60; H96 6.37 5.37 18.07"}, {"state": "TMEDA", "formula": "C₆H₁₆N₂", "bader_charges_e": {"N6": -1.03}}, {"state": "the surface without its Mg atom and 2 Cl", "formula": "Mg₂₃Cl₄₆", "bonded_neighbours_Å": {"Cl46": "Mg20 2.39, Mg17 2.39", "Cl63": "Mg23 2.30, Mg17 2.50", "Cl57": "Mg15 2.29, Mg20 2.50", "Mg17": "Cl46 2.39, Cl63 2.50, Cl49 2.51, Cl56 2.58, Cl44 2.59, Cl32 2.61", "Mg23": "Cl63 2.30, Cl62 2.34, Cl56 2.39, Cl54 2.40", "Mg15": "Cl57 2.29, Cl59 2.34, Cl47 2.39, Cl58 2.40", "Cl56": "Mg23 2.39, Mg14 2.50, Mg17 2.58", "Mg14": "Cl44 2.46, Cl31 2.47, Cl40 2.47, Cl56 2.50, Cl41 2.53, Cl54 2.54"}, "gap_eV": {"r²SCAN+rVV10": 5.61, "HSE06-D3(BJ)": 6.21}, "dipole_e_Å": 0.23, "positions_Å": "Mg14 6.40 6.47 11.41; Mg15 13.34 -0.01 13.90; Mg17 9.42 4.27 11.63; Mg23 6.79 4.21 13.86; Cl46 9.98 1.95 11.47; Cl56 6.86 4.01 11.48; Cl57 12.39 2.07 14.11; Cl63 9.07 4.16 14.10"}, {"state": "MgCl₂(TMEDA)", "formula": "MgC₆H₁₆N₂Cl₂", "bonded_neighbours_Å": {"Mg1": "N9 2.19, N4 2.19, Cl3 2.25, Cl2 2.25"}, "bader_charges_e": {"Mg1": 1.71, "Cl2": -0.87, "Cl3": -0.87, "N4": -1.13, "N9": -1.13}, "homo_lumo_gap_eV": {"r²SCAN+rVV10": 6.0, "HSE06-D3(BJ)": 6.31}, "positions_Å": "Mg1 9.05 9.35 7.04; Cl2 7.39 8.03 6.27; Cl3 10.76 10.49 6.12; N4 9.87 8.35 8.80; C5 11.32 8.10 8.69; C6 9.19 7.07 9.08; C7 9.62 9.33 9.88; C8 8.25 9.95 9.76; N9 8.10 10.70 8.48; C10 6.67 10.92 8.20; C11 8.79 12.00 8.56; H12 11.49 7.37 7.89; H13 11.83 9.02 8.42; H14 11.73 7.70 9.62; H15 9.56 6.63 10.01; H16 8.11 7.23 9.15; H17 9.36 6.39 8.26; H18 9.72 8.85 10.87; H19 10.39 10.09 9.82; H20 7.48 9.18 9.77; H21 8.06 10.62 10.61; H22 6.58 11.47 7.27; H23 6.20 11.51 9.00; H24 6.17 9.97 8.09; H25 9.85 11.86 8.74; H26 8.35 12.62 9.35; H27 8.69 12.51 7.60"}, {"state": "MgCl₂", "formula": "MgCl₂", "bonded_neighbours_Å": {"Mg1": "Cl3 2.17, Cl2 2.17"}, "bader_charges_e": {"Mg1": 1.7, "Cl3": -0.85}}]}, "run_times": ["r²SCAN+rVV10 relaxation in our DFT code, with the learned potential PET-MAD choosing the steps, 7 runs (69 to 96 atoms): 32 to 130 s each on 16 vCPUs (AMD EPYC, Intel Xeon).", "r²SCAN+rVV10 single point in our DFT code, with a search for lower electronic states, 7 runs (69 to 96 atoms): 41 to 152 s each on 16 vCPUs (AMD EPYC, Intel Xeon).", "search for low forms with the learned potential PET-MAD and D3(BJ), 5 runs (69 to 96 atoms): 615 to 1,214 s each on 16 vCPUs (AMD EPYC, Intel Xeon).", "search for low forms with the learned potential PET-MAD and D3(BJ) (72 atoms): 711 s on 32 vCPUs (AMD EPYC).", "rev-vdW-DF2 single point in our DFT code, with a search for lower electronic states, 4 runs (69 to 96 atoms): 30 to 47 s each on 16 vCPUs (AMD EPYC).", "RPBE single point in our DFT code, with a search for lower electronic states, 4 runs (69 to 96 atoms): 20 to 45 s each on 16 vCPUs (AMD EPYC).", "HSE06-D3(BJ) single point in our DFT code, with a search for lower electronic states, 3 runs (69 to 72 atoms): 12 to 16 s each on one H200.", "ωB97M-V single point in our DFT code, with a search for lower electronic states, 3 runs (69 to 72 atoms): 26 to 29 s each on one H200.", "HSE06-D3(BJ) single point in our DFT code, with a search for lower electronic states (96 atoms): 462 s on 16 vCPUs (Intel Xeon).", "ωB97M-V single point in our DFT code, with a search for lower electronic states (96 atoms): 1,365 s on 16 vCPUs (AMD EPYC 9755).", "search for a molecule's low forms with the learned potential OrbMol-v2, 3 runs (3 to 27 atoms): 8 to 60 s each on 8 vCPUs (AMD EPYC).", "r²SCAN+rVV10 relaxation of a molecule in our DFT code, with the learned potential OrbMol-v2 choosing the steps, 3 runs (3 to 27 atoms): 14 to 51 s each on 16 vCPUs (AMD EPYC, Intel Xeon).", "r²SCAN+rVV10 single point of a molecule in our DFT code, with a search for lower electronic states, 2 runs (3 to 24 atoms): 36 to 62 s each on 8 vCPUs (AMD EPYC).", "rev-vdW-DF2 single point of a molecule in our DFT code, with a search for lower electronic states, 2 runs (3 to 24 atoms): 24 to 32 s each on 8 vCPUs (AMD EPYC).", "RPBE single point of a molecule in our DFT code, with a search for lower electronic states, 2 runs (3 to 24 atoms): 12 to 18 s each on 8 vCPUs (AMD EPYC).", "HSE06-D3(BJ) single point of a molecule in our DFT code, with a search for lower electronic states (24 atoms): 14 s on one H200.", "ωB97M-V single point of a molecule in our DFT code, with a search for lower electronic states (24 atoms): 26 s on one H200.", "r²SCAN+rVV10 single point of a molecule in our DFT code, with a search for lower electronic states (27 atoms): 60 s on 16 vCPUs (Intel Xeon).", "rev-vdW-DF2 single point of a molecule in our DFT code, with a search for lower electronic states (27 atoms): 33 s on 16 vCPUs (AMD EPYC).", "RPBE single point of a molecule in our DFT code, with a search for lower electronic states (27 atoms): 24 s on 16 vCPUs (AMD EPYC).", "HSE06-D3(BJ) single point of a molecule in our DFT code, with a search for lower electronic states (27 atoms): 55 s on 16 vCPUs (AMD EPYC).", "ωB97M-V single point of a molecule in our DFT code, with a search for lower electronic states (27 atoms): 287 s on 16 vCPUs (Intel Xeon).", "HSE06-D3(BJ) single point of a molecule in our DFT code, with a search for lower electronic states (3 atoms): 25 s on 8 vCPUs (AMD EPYC).", "ωB97M-V single point of a molecule in our DFT code, with a search for lower electronic states (3 atoms): 52 s on 8 vCPUs (AMD EPYC).", "r²SCAN+rVV10 single point of the bulk crystal in our DFT code, with a search for lower electronic states (3 atoms): 4 s on 16 vCPUs (AMD EPYC).", "rev-vdW-DF2 single point of the bulk crystal in our DFT code, with a search for lower electronic states (3 atoms): 4 s on 16 vCPUs (AMD EPYC).", "RPBE single point of the bulk crystal in our DFT code, with a search for lower electronic states (3 atoms): 4 s on 16 vCPUs (AMD EPYC).", "HSE06-D3(BJ) single point of the bulk crystal in our DFT code, with a search for lower electronic states (3 atoms): 69 s on 16 vCPUs (AMD EPYC).", "ωB97M-V single point of the bulk crystal in our DFT code, with a search for lower electronic states (3 atoms): 16 s on one H200."]}